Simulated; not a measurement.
{"formula": "Tm5Co4Ge10", "space_group": "P4/mbm", "property": "orbital make-up of the electronic states", "method": {"name": "r²SCAN, with Löwdin's projections of the states", "program": "our DFT code", "known_error": "In our tests on 61 crystals, our DFT code and VASP agreed within 0.05 eV on a centre and 1 point on a share nine times in ten, but another choice of orbitals often changes a share by 10 to 60% of itself, and typically moves a centre by 0.1 eV, or by 0.3 for an early metal's d and 0.7 for a metal's p."}, "notes": ["Our DFT code projects the states on free atoms' orbitals, made orthogonal by Löwdin's method, and our own script averages over energy, so counts and shares are approximate.", "A shell's centre is the mean energy of the middle 80% of its filled states, over all its element's atoms, and its marks are the means around their 10% and 90% points. Its count includes its share of the bonds, so a formally empty shell has one too.", "Energies are from the Fermi level, and states are counted down to −12 eV, or −17 for Tm 5d, Ge 4s and Ge 4p. A shell may have gaps between its marks, so its centre is a mean and needn't be a level. Weight in a distant band can pull a mark far out, and the centre too.", "Densities of states are of both spins, and are converged to about 5%, except beside narrow peaks and in dips. Those at the Fermi level are averaged over about 0.1 eV, so beside a steep edge they take in its tail.", "The rest of the states lies in shells that aren't named, such as most elements' outer s, or in no orbital, as between the atoms. Most metals' empty p shells aren't projected on, so their neighbours' counts and shares take in part of that weight.", "The d shell of Tm is wide enough to take in part of the neighbours' states, so its weight in the filled states and at the Fermi level can be too high.", "The remaining notes are on the crystal's structure and ground state.", "Tm is calculated as trivalent, with its 4f electrons held in the core, so their moment and levels are left out. Its PAW file is pslibrary's, regenerated with an added f projector that was set by agreement with VASP."], "values": {"filled_shells": {"Tm 5d": {"electrons_per_atom": 2.2, "centre_eV": -3.07, "lower_mark_eV": -9.0, "upper_mark_eV": -0.5}, "Co 3d": {"electrons_per_atom": 8.0, "centre_eV": -1.76, "lower_mark_eV": -3.4, "upper_mark_eV": -0.6}, "Ge 4s": {"electrons_per_atom": 1.4, "centre_eV": -8.84, "lower_mark_eV": -11.2, "upper_mark_eV": -4.2}, "Ge 4p": {"electrons_per_atom": 2.8, "centre_eV": -3.33, "lower_mark_eV": -7.4, "upper_mark_eV": -1.0}}, "states_at_the_fermi_level_per_eV_per_atom": 0.44, "mean_states_per_eV_per_atom_in_ranges_from_the_fermi_level": {"−1.5 to 0 eV": 0.81, "−0.3 to 0 eV": 0.49, "0 to 0.3 eV": 0.4, "0 to 1.5 eV": 0.33}, "shares_at_the_fermi_level_percent": {"Co 3d": 39, "Ge 4p": 27, "Tm 5d": 25, "Ge 4s": 4, "the rest": 5}, "states_at_the_fermi_level_per_eV_per_atom_of_its_element": {"Tm 5d": 0.42, "Co 3d": 0.81, "Ge 4s": 0.035, "Ge 4p": 0.23}}, "structure": {"cell": {"a": 12.581, "c": 4.121}, "sites": [["Tm", "2a", 0, 0, 0], ["Tm", "4h", 0.1103, 0.6103, 0.5], ["Tm", "4h", 0.3231, 0.8231, 0.5], ["Co", "8i", 0.0256, 0.2445, 0], ["Ge", "4g", 0.4304, 0.9304, 0], ["Ge", "8i", 0.1549, 0.8001, 0], ["Ge", "8j", 0.0047, 0.1656, 0.5]], "relaxed_in": "r²SCAN", "starting_structure": "a calculated one from the Materials Project"}, "ground_state": {"method": "r²SCAN", "program": "our DFT code", "energy_above_hull_meV_per_atom": 0, "magnetic_order_without_4f_moments": "none"}, "notes_on_the_results": {"notes": ["Within 1.5 eV of the Fermi level the density of states, per eV and atom and averaged over about 0.1 eV, is highest (1.25) at −1.25 eV. Within 1.5 eV of the Fermi level it is lowest (0.22) at +0.65 eV."]}, "run_times": {"this_property": ["Our DFT code, r²SCAN single point with density of states (38 atoms, 81 k-points, 576-point k-mesh for the density of states): 5.6 min on 16 vCPUs (Intel Xeon)."]}}